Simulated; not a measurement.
{"formula": "AcS2", "space_group": "P2_1/c", "property": "orbital make-up of the electronic states", "method": {"name": "r²SCAN+rVV10, with Löwdin's projections of the states", "program": "our DFT code", "known_error": "In our tests on 61 crystals, our DFT code and VASP agreed within 0.05 eV on a centre and 1 point on a share nine times in ten, but another choice of orbitals often changes a share by 10 to 60% of itself, and typically moves a centre by 0.1 eV, or by 0.3 for an early metal's d and 0.7 for a metal's p."}, "notes": ["Our DFT code projects the states on free atoms' orbitals, made orthogonal by Löwdin's method, and our own script averages over energy, so counts and shares are approximate.", "A shell's centre is the mean energy of the middle 80% of its filled states, over all its element's atoms, and its marks are the means around their 10% and 90% points. Its count includes its share of the bonds, so a formally empty shell has one too.", "Energies are from the valence-band top, and states are counted down to −12 eV, or −17 for Ac 6d and S 3p. A shell may have gaps between its marks, so its centre is a mean and needn't be a level. Weight in a distant band can pull a mark far out, and the centre too.", "The shares of the highest filled and the lowest empty state are means over any states that are degenerate with them. Those within 0.3 eV can differ, since a flatter band nearby can outweigh that state.", "The rest of the states lies in shells that aren't named, such as most elements' outer s, or in no orbital, as between the atoms. Most metals' empty p shells aren't projected on, so their neighbours' counts and shares take in part of that weight.", "The d shell of Ac is wide enough to take in part of the neighbours' states, so its weight in the filled states can be too high.", "The f shell of Ac is empty in the free atom, so its count is mixed in from other states, and its weight in the filled states depends much on the projection.", "r²SCAN puts the empty f levels of Ac too low, so their share of the lowest empty states can be too high.", "The values leave out spin–orbit coupling.", "The remaining notes are on the crystal's structure and ground state.", "The gap in r²SCAN+rVV10 is typically 20 to 30% too narrow, by our tests."], "structure": {"cell": {"a": 8.439, "b": 4.268, "c": 8.426, "beta": 90.43}, "sites": [["Ac", "4e", 0.2236, 0.2098, 0.1321], ["S", "4e", 0.1352, 0.7368, 0.3752], ["S", "4e", 0.4986, 0.6483, 0.1019]], "relaxed_in": "r²SCAN+rVV10", "starting_structure": "a calculated one from the Alexandria database"}, "values": {"filled_shells": {"Ac 6d": {"electrons_per_atom": 1.8, "centre_eV": null, "lower_mark_eV": null, "upper_mark_eV": -1.5}, "Ac 5f": {"electrons_per_atom": 0.5, "centre_eV": -3.03, "lower_mark_eV": -10.9, "upper_mark_eV": -1.0}, "S 3p": {"electrons_per_atom": 4.5, "centre_eV": -2.47, "lower_mark_eV": -5.5, "upper_mark_eV": -1.0}}, "shares_within_0.3_eV_of_the_valence_band_top_percent": {"S 3p": 88, "Ac 5f": 4, "Ac 6d": 4, "the rest": 4}, "shares_within_0.3_eV_of_the_conduction_band_bottom_percent": {"Ac 6d": 85, "Ac 5f": 6, "S 3p": 2, "the rest": 6}, "shares_of_the_highest_filled_state_percent": {"S 3p": 90, "Ac 5f": 4, "Ac 6d": 3, "the rest": 4}, "shares_of_the_lowest_empty_state_percent": {"Ac 6d": 89, "Ac 5f": 5, "S 3p": 1, "the rest": 5}}, "ground_state": {"method": "r²SCAN+rVV10", "program": "our DFT code", "energy_above_hull_meV_per_atom": 0, "magnetic_order": "none"}, "notes_on_the_results": {"notes": ["Part of Ac 6d lies far down, among the s bands, which pull its lower mark down to −12.8 eV, and can pull its centre too, which comes out at −4.25 eV, so neither is given as a value."]}, "run_times": {"this_property": ["Our DFT code, r²SCAN+rVV10 single point with density of states (12 atoms, 54 k-points, 637-point k-mesh for the density of states): 49 s on 16 vCPUs (Intel Xeon)."]}}